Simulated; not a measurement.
{"title": "Selective deposition: binding and first reactions of AlCl₃ [aluminium trichloride] on amorphous Si₃N₄ with 4.3 NH₂ and 4.3 NH per nm²", "notation": "A star marks what is bound to the surface.", "series": [{"series": "Selective deposition: AlCl₃ [aluminium trichloride] on each surface", "what_changes": "the surface"}, {"series": "Selective deposition: each precursor on amorphous Si₃N₄ with 4.3 NH₂ and 4.3 NH per nm²", "what_changes": "the precursor"}], "method": {"slab": "The slab was cut from a glass that learned NEP potentials quenched from the melt, and that r²SCAN+rVV10 relaxed to zero stress. Its lower part is held, and the cut bonds there are capped with H. The learned PET-MAD-S 1.6 annealed both the glass and the slab's top, and r²SCAN+rVV10 then chose among several forms. For this record DFT relaxed all but the 39 held atoms of the slab's 105 (Si₃₁N₄₆H₂₈), in a periodic cell of 10.73 by 10.87 Å at 87° (1.16 nm²) that is 27.5 Å high.", "dft": "Plane-wave PAW DFT, with a cutoff of 510 eV (around which the plane waves fade out), the Γ point alone, Gaussian smearing of 0.01 eV and a dipole correction. Each gas is one molecule in a box, at the same cutoff. Structures were converged on r²SCAN+rVV10's own forces, to 0.03 eV/Å unless a doubt says otherwise, by our optimiser, in which a learned potential only chooses the next point. Each energy is then a single point with a search for lower electronic states, magnetic ones included. The values in HSE06-D3(BJ), optB88-vdW, rev-vdW-DF2 and ωB97M-V are such single points on r²SCAN+rVV10's structures, and not those methods' own minima or saddles.", "search_for_poses": "Poses of the whole molecule were proposed by the learned potential PET-MAD-S 1.6.0 and another learned potential, from 208 starts and by brief heating. DFT relaxed 6 of the lowest. The bound state is the lowest that stayed whole, of those and of the reactions' own starts, and a lower one may exist.", "search_for_reactions": "The sorts of reaction were chosen by rule, from the molecule's groups and the face's sites. Each was searched with the potential PET-MAD (PET-MAD-S 1.6, learned from r²SCAN without spin), with D3(BJ) added, from many docked starts at a few sites of each kind and from the lowest poses, by climbing from half-made bonds and by driving them. A second search with a learned potential proposed further paths. DFT followed the likeliest paths of the likeliest sorts, going by their tops and by how firmly their products are held. A product is its own path's, and a lower one may lie at another site. A saddle has a negative curvature in DFT, and was followed down on both sides. No barrier was searched for between the gas, the bound state and a path's own start. A lower path, or another reaction altogether, may exist.", "warnings": "The optimiser's points go through the program's interface for dynamics, which can warn of a trajectory's energy whenever the search jumps to an unrelated structure. A real change of electronic state at a given structure shows against its single point, and is then listed as a doubt.", "states": "All of these are r²SCAN+rVV10's, unless a key names another method. An atom's number is its place in the cell, and a bonded neighbour is any atom within about 1.3 times the sum of the covalent radii, which at a saddle can be a mere contact. Energies count from the surface before the step, with any arriving gas far away. An imaginary wavenumber is from DFT's curvature along a direction that the optimiser's model gave, so its size is a lower limit. A slab's gap and edges are those of the whole thin slab at its k-points, surface states and underside included, so they aren't the material's own. Where a molecule has no bound empty level, its LUMO is a state of its box. The dipole is the whole cell's, and is positive where its positive end is on top. Lists of vibrations hold the other atoms still, and so can give a smaller imaginary one. Positions are those of the molecule and the atoms that hold it, with the vacuum along +z."}, "known_errors": ["This method's transition states missed our check against measurements: r²SCAN+rVV10 put 18 of 19, mostly of small molecules on silicon and metals, lower against the gas than experiments do, and was off by 0.38 eV on average (76% of their mean size, or 3.7 decades in a rate at 250 °C), and rev-vdW-DF2 by 0.30 eV (59%). A second check judged r²SCAN+rVV10's mean errors by pass marks that we fixed beforehand. Its measurements are mostly of small molecules, and its desorptions mostly of weakly bound ones, near 200 K. The 55 free-energy barriers to desorption from metals were 22% off, mostly too high, which passes, but is no better than guessing one value for all (rev-vdW-DF2 was 30% off, mostly too low, and misses). Without Au and Ag r²SCAN+rVV10's error is 32%, which would miss. The 31 on bare oxides and graphite were 18% off, which passes (rev-vdW-DF2 was 29% off, and misses). The 20 prefactors of desorption were 1.5 decades off, mostly too high, which only just passes, but is no better than guessing one value for all. The 16 free-energy barriers to a first reaction on metals were 26% off, mostly too low, which misses (rev-vdW-DF2 was 26% off, mostly too low, and misses). The 14 free-energy barriers to a layer's decomposition on metals were 51% off, mostly too high, which misses, and is no better than guessing one value for all (rev-vdW-DF2 was 50% off, and misses). The worst was four times too high, in a perfect layer that left its fragments no free site, and 3 more layers gave no value. The 10 chances that a precursor reacts at a collision were 4.2 decades off, too high in 8, which misses, and is no better than guessing one value for all (rev-vdW-DF2 was 4.0 decades off, too high in 8, and misses). About half of those references are our estimates from the dose that saturates a face, whereas the calculation is for its best site. The 12 chances that H₂ or CH₄ reacts at a collision with a metal were 1.6 decades off, too high in 12, which passes (rev-vdW-DF2 was 1.0 decades off, too high in 10, and passes). The 43 full layers' densities were 27% off, which misses. On metals the outcome was right for 42 of 43 molecules that react on heating, and 18 of 27 that leave whole, which misses. Another 5 of its slowest cases hadn't ended. No rate was checked for a precursor of Mo, Ru or Hf, on a native oxide, or for any precursor on a layer.", "In r²SCAN+rVV10, 39 bound states moved by 0.02 eV on average (1% of the binding), and by 0.2 eV at most. The tops of 34 fastest reactions moved by 0.11 eV (11% of the barrier): four were lower by 0.1 to 0.5 eV, and three were higher, the worst by 0.8 and 1.2 eV. Once a slower reaction's top fell by 0.5 eV, which made it the fastest. Both searches share their potentials and their rules for sites, so they can miss the same path.", "Outside the rates, energies are electronic ones, extrapolated to no smearing, with no zero-point, thermal or entropy terms and no spin–orbit coupling. They hold for this slab and coverage, and the slab's size wasn't varied for this case.", "The face is one ideal slab, without steps, defects or impurities other than any that its description names, and it carries one such molecule in each cell.", "These are calculated steps on ideal slabs, and no forecast of whether or where a film grows, even where the methods agree. A rule that we built on such steps called 22 of 50 published cases of selective deposition rightly (44%), where always saying “no selectivity” gets 25.", "The Si₃N₄ slab isn't in its lowest form. The values here count from the slab as it was prepared, unless they say otherwise."], "doubts": ["This is one patch of 1.2 nm² of one glass, whose sites differ from each other and from other patches'. Its top has tetrahedra that share an edge, which may be unusually reactive."], "binding": {"value": {"quantity": "adsorption energy, which is negative where it binds. With its sign turned it's the barrier to desorption, if none lies in the way of adsorption", "eV": {"r²SCAN+rVV10": -2.53, "HSE06-D3(BJ)": -2.74, "optB88-vdW": -2.5, "rev-vdW-DF2": -2.34, "ωB97M-V": -2.56}, "agreement": "The slab's 5 methods with dispersion agree on the sign, and span 0.40 eV, or 16% of r²SCAN+rVV10's value."}, "relaxed_poses_above_the_lowest_in_r²SCAN+rVV10_eV": "0.00, 0.02, 0.02, 0.13, 0.15, 0.20. These are the relaxations' own energies, before any search for a lower magnetic state.", "held_by": "1 bond between its Al and the face's N and 2 hydrogen bonds between its Cl and the face's H", "shortest_distances_Å": {"its Al to the face's N": 1.91, "its Cl to the face's H": 2.43}, "its_most_stretched_bond": "Al–Cl, by 4%", "states": {"the surface alone": {"bonded_neighbours_Å": {"N72": "H90 1.01, Si69 1.74, Si59 1.75", "H90": "N72 1.01"}, "bader_charges_e": {"N72": -1.96, "H90": 0.37}, "gap_eV": {"r²SCAN+rVV10": 3.77, "HSE06-D3(BJ)": 4.4}, "band_edges_from_the_vacuum_eV": {"r²SCAN+rVV10": {"highest_filled": -4.53, "lowest_empty": -0.76}, "HSE06-D3(BJ)": {"highest_filled": -5.15, "lowest_empty": -0.75}}, "dipole_e_Å": 0.48}, "the free molecule": {"bonded_neighbours_Å": {"Al106": "Cl108 2.07, Cl109 2.07, Cl107 2.07", "Cl107": "Al106 2.07"}, "bader_charges_e": {"Al106": 2.44, "Cl107": -0.81}, "homo_lumo_gap_eV": {"r²SCAN+rVV10": 6.51, "HSE06-D3(BJ)": 7.14}}, "the bound molecule": {"bonded_neighbours_Å": {"N72": "H90 1.03, Si69 1.83, Si59 1.85, Al106 1.91", "H90": "N72 1.03", "Al106": "N72 1.91, Cl108 2.11, Cl109 2.14, Cl107 2.15", "Cl107": "Al106 2.15"}, "bader_charges_e": {"N72": -2.06, "H90": 0.43, "Al106": 2.49, "Cl107": -0.84, "sum over the atoms from the gas": -0.03}, "gap_eV": {"r²SCAN+rVV10": 4.03, "HSE06-D3(BJ)": 4.9}, "dipole_e_Å": -0.54}}, "vibrations": {"method": "r²SCAN+rVV10, harmonic, with imaginary wavenumbers written as negative", "moving_atoms": "HAlCl3N", "zero_point_energy_less_the_reactants_eV": 0.05, "wavenumbers_per_cm": [3244, 1167, 1056, 778, 547, 537, 499, 481, 398, 260, 167, 159, 107, 102, 93, 59, 49, 36]}, "positions_Å": "Si59 10.62 8.55 12.34; Si69 12.90 9.36 12.81; N72 11.65 8.54 13.88; H90 11.92 7.55 14.00; Al106 11.02 8.93 15.64; Cl107 9.66 10.59 15.66; Cl108 12.73 9.28 16.84; Cl109 9.92 7.15 16.12"}, "reactions": [{"sort": "exchange of its Cl with the face's N–H", "equation": "N–H* + AlCl₃ → N–AlCl₂* + HCl", "reacting_bonds": {"where_the_path's_search_began": "at an NH bonded to two Si, with the proton brought to an NH₂ bonded to one Si", "bonds_to_form": ["Al106–N72"], "bonds_to_break": ["N72–H90", "Al106–Cl107"], "pairs_that_the_search_drew_together": ["H90–Cl107", "H90–N97"]}, "outcome": "Two saddles were found on the path.", "values": [{"quantity": "barrier, from the bound molecule to the highest saddle", "eV": {"r²SCAN+rVV10": 1.1, "HSE06-D3(BJ)": 1.12, "optB88-vdW": 1.03, "rev-vdW-DF2": 1.0, "ωB97M-V": 1.11}, "agreement": "The slab's 5 methods with dispersion span 0.12 eV, or 11% of r²SCAN+rVV10's value."}, {"quantity": "energy of the highest saddle, from the reactants apart", "eV": {"r²SCAN+rVV10": -1.43, "HSE06-D3(BJ)": -1.62, "optB88-vdW": -1.46, "rev-vdW-DF2": -1.34, "ωB97M-V": -1.45}, "agreement": "The slab's 5 methods with dispersion agree on the sign, and span 0.28 eV, or 20% of r²SCAN+rVV10's value."}, {"quantity": "reaction energy with all the products on the surface, from the reactants apart", "eV": {"r²SCAN+rVV10": -1.93, "HSE06-D3(BJ)": -2.18, "optB88-vdW": -1.91, "rev-vdW-DF2": -1.83, "ωB97M-V": -1.85}, "agreement": "The slab's 5 methods with dispersion agree on the sign, and span 0.35 eV, or 18% of r²SCAN+rVV10's value."}, {"quantity": "reaction energy with the by-product in the gas, from the reactants apart", "eV": {"r²SCAN+rVV10": -0.98, "HSE06-D3(BJ)": -1.18, "optB88-vdW": -0.98, "rev-vdW-DF2": -0.93, "ωB97M-V": -1.04}, "agreement": "The slab's 5 methods with dispersion agree on the sign, and span 0.25 eV, or 26% of r²SCAN+rVV10's value."}, {"quantity": "desorption energy of the by-product, which includes the surface's relaxation afterwards, with no barrier searched for", "eV": {"r²SCAN+rVV10": 0.95, "HSE06-D3(BJ)": 0.99, "optB88-vdW": 0.94, "rev-vdW-DF2": 0.91, "ωB97M-V": 0.81}, "agreement": "The slab's 5 methods with dispersion agree on the sign, and span 0.18 eV, or 19% of r²SCAN+rVV10's value."}], "states": [{"state": "the path's start", "is": "a minimum", "energy_eV": -2.53, "lengths_Å": {"Al106–N72": 1.91, "N72–H90": 1.03, "Al106–Cl107": 2.14, "H90–Cl107": 2.93, "H90–N97": 2.4}, "bonded_neighbours_Å": {"N72": "H90 1.03, Si69 1.83, Si59 1.85, Al106 1.91", "H90": "N72 1.03", "N97": "H98 1.01, H99 1.01, Si63 1.73", "Al106": "N72 1.91, Cl108 2.11, Cl107 2.14, Cl109 2.15", "Cl107": "Al106 2.14"}, "bader_charges_e": {"N72": -2.06, "H90": 0.43, "N97": -1.54, "Al106": 2.49, "Cl107": -0.84, "sum over the atoms from the gas": -0.03}, "gap_eV": {"r²SCAN+rVV10": 4.04, "HSE06-D3(BJ)": 4.9}, "dipole_e_Å": -0.54}, {"state": "saddle 1", "is": "a saddle", "energy_eV": -1.67, "lengths_Å": {"Al106–N72": 1.85, "N72–H90": 1.45, "Al106–Cl107": 2.17, "H90–Cl107": 3.05, "H90–N97": 1.35}, "angles_deg": {"H90–N72–Al106": 104, "Cl107–Al106–N72": 105}, "imaginary_wavenumber_per_cm": 1435, "bonded_neighbours_Å": {"N72": "Si59 1.80, Si69 1.81, Al106 1.85", "H90": "N97 1.35", "N97": "H99 1.02, H98 1.02, H90 1.35, Si63 1.88", "Al106": "N72 1.85, Cl108 2.12, Cl107 2.17, Cl109 2.17", "Cl107": "Al106 2.17"}, "bader_charges_e": {"N72": -2.25, "H90": 0.49, "N97": -1.42, "Al106": 2.49, "Cl107": -0.84}, "gap_eV": {"r²SCAN+rVV10": 3.84, "HSE06-D3(BJ)": 4.72}, "dipole_e_Å": -0.59}, {"state": "intermediate 1", "is": "a minimum", "energy_eV": -2.45, "lengths_Å": {"Al106–N72": 1.8, "N72–H90": 3.12, "Al106–Cl107": 2.2, "H90–Cl107": 2.37, "H90–N97": 1.03}}, {"state": "saddle 2", "is": "a saddle", "energy_eV": -1.43, "lengths_Å": {"Al106–N72": 1.76, "N72–H90": 3.33, "Al106–Cl107": 3.19, "H90–Cl107": 1.97, "H90–N97": 1.07}, "angles_deg": {"H90–N72–Al106": 100, "Cl107–Al106–N72": 77}, "imaginary_wavenumber_per_cm": 177, "bonded_neighbours_Å": {"N72": "Si69 1.73, Si59 1.74, Al106 1.76", "H90": "N97 1.07", "N97": "H98 1.02, H99 1.02, H90 1.07, Si63 1.88", "Al106": "N72 1.76, Cl108 2.10, Cl109 2.12", "Cl107": "none"}, "bader_charges_e": {"N72": -2.41, "H90": 0.5, "N97": -1.39, "Al106": 2.48, "Cl107": -0.79}, "gap_eV": {"r²SCAN+rVV10": 3.97, "HSE06-D3(BJ)": 4.79}, "dipole_e_Å": -0.56}, {"state": "the path's end", "is": "a minimum", "energy_eV": -1.93, "lengths_Å": {"Al106–N72": 1.82, "N72–H90": 3.81, "Al106–Cl107": 4.77, "H90–Cl107": 1.9, "H90–N97": 1.09}, "bonded_neighbours_Å": {"N72": "Si69 1.74, Si59 1.75, Al106 1.82", "H90": "N97 1.09", "N97": "H98 1.02, H99 1.02, H90 1.09, Si63 1.86", "Al106": "N72 1.82, N103 2.06, Cl108 2.12, Cl109 2.15", "Cl107": "none"}, "bader_charges_e": {"N72": -2.39, "H90": 0.5, "N97": -1.41, "Al106": 2.5, "Cl107": -0.76}, "gap_eV": {"r²SCAN+rVV10": 4.01, "HSE06-D3(BJ)": 4.87}, "dipole_e_Å": -0.78, "other_bonds_since_the_reactants": "N103–Al106 formed"}, {"state": "the surface after the step", "is": "a minimum", "lengths_Å": {"Al106–N72": 1.81}, "bonded_neighbours_Å": {"N72": "Si69 1.75, Si59 1.75, Al106 1.81", "N97": "H98 1.01, H99 1.02, Si63 1.73", "Al106": "N72 1.81, N103 2.05, Cl108 2.13, Cl109 2.16"}, "bader_charges_e": {"N72": -2.39, "N97": -1.57, "Al106": 2.5}, "gap_eV": {"r²SCAN+rVV10": 3.91, "HSE06-D3(BJ)": 4.68}, "band_edges_from_the_vacuum_eV": {"r²SCAN+rVV10": {"highest_filled": -5.65, "lowest_empty": -1.74}, "HSE06-D3(BJ)": {"highest_filled": -6.29, "lowest_empty": -1.6}}, "dipole_e_Å": -0.26, "other_bonds_since_the_reactants": "N103–Al106 formed"}, {"state": "the leaving gas", "is": "a molecule of HCl", "lengths_Å": {"H90–Cl107": 1.28}, "bonded_neighbours_Å": {"H90": "Cl107 1.28", "Cl107": "H90 1.28"}, "bader_charges_e": {"H90": 0.29, "Cl107": -0.29}, "homo_lumo_gap_eV": {"r²SCAN+rVV10": 7.77, "HSE06-D3(BJ)": 8.29}}], "vibrations_at_its_top": {"method": "r²SCAN+rVV10, harmonic, with imaginary wavenumbers written as negative", "moving_atoms": "H5AlCl3N3", "zero_point_energy_less_the_reactants_eV": 0.08, "wavenumbers_per_cm": [3601, 3505, 3502, 3393, 2559, 1607, 1604, 1545, 1426, 1043, 893, 846, 827, 706, 670, 652, 584, 552, 536, 507, 397, 278, 265, 263, 250, 206, 171, 138, 132, 114, 111, 104, 71, 52, 48, -171]}, "positions_Å": {"saddle 2": "Si59 -0.08 8.61 12.41; Si63 1.42 4.24 12.32; Si69 2.15 9.37 12.79; N72 0.89 8.86 13.84; H90 0.66 5.58 14.39; N97 1.55 5.16 13.96; H98 1.94 4.56 14.68; H99 2.17 5.96 13.85; Al106 0.43 9.45 15.43; Cl107 -0.73 6.48 15.45; Cl108 1.80 9.38 17.02; Cl109 -1.51 10.16 15.90", "the surface after the step": "Si59 -0.07 8.62 12.42; Si63 2.01 15.11 12.41; Si69 2.16 9.36 12.77; N72 0.87 8.93 13.87; N97 1.31 4.86 14.03; H98 2.14 4.71 14.60; H99 1.03 5.83 14.13; N103 1.22 12.00 14.84; Al106 0.66 10.07 15.26; Cl108 1.93 9.72 16.93; Cl109 -1.40 10.35 15.85"}, "notes_on_the_results": {"doubts": ["At its path's end the HCl has given its proton to another atom, so its desorption energy includes its forming again."]}}], "rates": {"about": "Rates are by transition-state theory, from each named method's energies on r²SCAN+rVV10's structures, with a value for each temperature. The spread is the range of the methods' logarithms. rev-vdW-DF2 and optB88-vdW are close kin, so their agreement shows little. Gases are ideal, with their translation, rigid rotation, symmetry number and spin. Calculated vibrations are r²SCAN+rVV10's harmonic ones, of the whole molecule and of the surface's light atoms that it engages. A small imaginary one counts as real, and any under 50 cm⁻¹ is raised to that. Every site is taken to cover 0.2 nm², to match the calculated one, to ignore its neighbours and to trap each molecule that strikes it while it's empty. Desorption follows from that by detailed balance. “At once” marks a constant over kT/h, about 10¹³ s⁻¹, where this theory fails and no spread is given. A reaction's rate is how fast an unreacted site is converted for good, if that were its only reaction. A product can fall back until its by-product leaves, or until a further step uses it up, which is assumed to take a second. Only the time that a site spends unreacted is counted, so a rate can exceed that step's. The rate includes the wait for a molecule, so it can't exceed the collisions, and methods that all reach that limit may still differ on the barrier. Tunnelling, other conformers and a weakly bound molecule's free gliding are left out, so the spread isn't the whole error. These are single steps on an ideal face, and not rates of growth.", "celsius": [150, 250, 350, 450], "gas_pressure_Pa": 10, "log10_collisions_with_a_site_per_second": [4.3, 4.3, 4.3, 4.2], "the_whole_molecule": {"vibrations": "calculated", "entropy_of_adsorption_J_per_mol_K_at_250_C_and_1_bar": -171, "desorption": {"log10_prefactor_per_second_at_250_C": 17.0, "arrhenius_activation_energy_eV_at_250_C": {"r²SCAN+rVV10": 2.41, "rev-vdW-DF2": 2.22, "optB88-vdW": 2.38, "HSE06-D3(BJ)": 2.62, "ωB97M-V": 2.44}, "log10_rate_constant_per_second": {"r²SCAN+rVV10": [-11.7, -6.2, -2.5, 0.2], "rev-vdW-DF2": [-9.4, -4.4, -0.9, 1.5], "optB88-vdW": [-11.3, -5.9, -2.2, 0.4], "HSE06-D3(BJ)": [-14.2, -8.2, -4.2, -1.3], "ωB97M-V": [-12.1, -6.5, -2.7, 0.0], "spread": [4.8, 3.8, 3.3, 2.8]}}, "log10_share_of_sites_taken_if_it_did_not_react": {"r²SCAN+rVV10": [0.0, 0.0, 0.0, 0.0], "rev-vdW-DF2": [0.0, 0.0, 0.0, 0.0], "optB88-vdW": [0.0, 0.0, 0.0, 0.0], "HSE06-D3(BJ)": [0.0, 0.0, 0.0, 0.0], "ωB97M-V": [0.0, 0.0, 0.0, 0.0], "spread": [0.0, 0.0, 0.0, 0.0]}}, "reactions": [{"equation": "N–H* + AlCl₃ → N–AlCl₂* + HCl", "vibrations": "calculated", "over_its_transition_state_from_the_bound_molecule": {"log10_prefactor_per_second_at_250_C": 12.4, "arrhenius_activation_energy_eV_at_250_C": {"r²SCAN+rVV10": 1.11, "rev-vdW-DF2": 1.01, "optB88-vdW": 1.05, "HSE06-D3(BJ)": 1.13, "ωB97M-V": 1.12}, "log10_rate_constant_per_second": {"r²SCAN+rVV10": [-0.9, 1.6, 3.4, 4.6], "rev-vdW-DF2": [0.3, 2.6, 4.2, 5.3], "optB88-vdW": [-0.1, 2.3, 3.9, 5.0], "HSE06-D3(BJ)": [-1.1, 1.5, 3.2, 4.5], "ωB97M-V": [-1.0, 1.6, 3.3, 4.5], "spread": [1.4, 1.1, 1.0, 0.8]}}, "log10_reverse_rate_constant_per_second": {"r²SCAN+rVV10": [7.4, 8.6, 9.4, 10.0], "rev-vdW-DF2": [7.5, 8.7, 9.5, 10.0], "optB88-vdW": [8.0, 9.1, 9.8, 10.3], "HSE06-D3(BJ)": [6.7, 8.0, 8.9, 9.6], "ωB97M-V": [8.6, 9.6, 10.2, 10.7], "spread": [1.9, 1.6, 1.3, 1.1]}, "desorption_of_its_by_product": {"log10_prefactor_per_second_at_250_C": 16.5, "arrhenius_activation_energy_eV_at_250_C": {"r²SCAN+rVV10": 0.82, "rev-vdW-DF2": 0.77, "optB88-vdW": 0.8, "HSE06-D3(BJ)": 0.86, "ωB97M-V": 0.68}, "log10_rate_constant_per_second": {"r²SCAN+rVV10": [6.7, 8.6, 9.8, 10.7], "rev-vdW-DF2": [7.3, 9.0, 10.2, 11.1], "optB88-vdW": [6.9, 8.7, 10.0, 10.9], "HSE06-D3(BJ)": [6.2, 8.2, 9.5, 10.5], "ωB97M-V": [8.4, 9.9, 11.0, 11.7], "spread": [2.2, 1.7, 1.5, 1.2]}}, "log10_chance_that_a_colliding_molecule_reacts_before_it_leaves": {"r²SCAN+rVV10": [0.0, 0.0, 0.0, 0.0], "rev-vdW-DF2": [0.0, 0.0, 0.0, 0.0], "optB88-vdW": [0.0, 0.0, 0.0, 0.0], "HSE06-D3(BJ)": [0.0, 0.0, 0.0, 0.0], "ωB97M-V": [0.0, 0.0, 0.0, 0.0], "spread": [0.0, 0.0, 0.0, 0.0]}, "log10_rate_per_site_per_second": {"r²SCAN+rVV10": [-1.7, 1.3, 3.2, 4.0], "rev-vdW-DF2": [-0.1, 2.5, 3.9, 4.2], "optB88-vdW": [-1.2, 1.8, 3.6, 4.2], "HSE06-D3(BJ)": [-1.7, 1.2, 3.1, 4.0], "ωB97M-V": [-1.4, 1.4, 3.2, 4.0], "spread": [1.6, 1.3, 0.8, 0.2]}}]}, "run_times": ["placing of the adsorbate's starts, by geometry alone: 2 s on 4 vCPUs (AMD EPYC).", "relaxations with a learned potential, and not DFT, 2 runs (109 atoms): 1 to 29 s each on one shared H100.", "anneals by molecular dynamics, and relaxations with a learned potential, and not DFT, 2 runs (107 to 109 atoms): 25 to 62 s each on one shared H100.", "search for poses with the learned potential PET-MAD-S 1.6.0 and D3 (109 atoms): 1,303 s on 16 vCPUs (Intel Xeon).", "r²SCAN+rVV10 relaxation, with the learned potential PET-MAD choosing the steps, 10 runs (105 to 109 atoms): 28 to 107 s each on 16 vCPUs (AMD EPYC, Intel Xeon).", "r²SCAN+rVV10 single point, with a search for lower electronic states, 10 runs (105 to 109 atoms): 36 to 155 s each on 16 vCPUs (AMD EPYC, Intel Xeon).", "r²SCAN+rVV10 relaxation of a molecule in the DFT code, with the learned potential PET-MAD choosing the steps, 2 runs (2 to 4 atoms): 15 to 19 s each on 8 vCPUs (Intel Xeon).", "r²SCAN+rVV10 single point of a molecule in the DFT code, with a search for lower electronic states, 2 runs (2 to 4 atoms): 20 to 110 s each on 8 vCPUs (Intel Xeon).", "search for the step's paths with the learned potential PET-MAD and D3(BJ) (109 atoms): 4,947 s on 16 vCPUs (AMD EPYC).", "first guesses at the step's saddles with the learned potential PET-MAD and D3(BJ) (109 atoms): 635 s on 16 vCPUs (AMD EPYC).", "searches for saddles and their ends with a learned potential, and not DFT, 3 runs (109 atoms): 23 to 159 s each on one shared H100.", "turning groups about their bonds, with no energies: 2 s on 4 vCPUs (AMD EPYC).", "checks of the proposed structures with the learned potential PET-MAD and D3(BJ) (109 atoms): 269 s on 8 vCPUs (AMD EPYC).", "r²SCAN+rVV10 search for saddles and their ends in the DFT code, with the learned potential PET-MAD choosing the steps (109 atoms): 6,463 s on 32 vCPUs (Intel Xeon).", "rev-vdW-DF2 single point of a molecule in the DFT code, with a search for lower electronic states, 2 runs (2 to 4 atoms): 18 to 32 s each on 8 vCPUs (Intel Xeon).", "optB88-vdW single point of a molecule in the DFT code, with a search for lower electronic states, 2 runs (2 to 4 atoms): 11 to 34 s each on 8 vCPUs (AMD EPYC, Intel Xeon).", "HSE06-D3(BJ) single point of a molecule in the DFT code, with a search for lower electronic states, 2 runs (2 to 4 atoms): 11 to 24 s each on 8 vCPUs (AMD EPYC, Intel Xeon).", "ωB97M-V single point of a molecule in the DFT code, with a search for lower electronic states, 2 runs (2 to 4 atoms): 46 to 50 s each on 8 vCPUs (Intel Xeon).", "rev-vdW-DF2 single point, with a search for lower electronic states, 2 runs (105 to 109 atoms): 24 to 39 s each on 16 vCPUs (AMD EPYC, Intel Xeon).", "optB88-vdW single point, with a search for lower electronic states, 2 runs (105 to 109 atoms): 23 to 25 s each on 16 vCPUs (AMD EPYC).", "HSE06-D3(BJ) single point, with a search for lower electronic states (105 atoms): 13 s on one H200.", "ωB97M-V single point, with a search for lower electronic states (105 atoms): 25 s on one H200.", "rev-vdW-DF2 single points on 5 structures in the DFT code, with a search for lower electronic states (109 atoms): 222 s on 16 vCPUs (Intel Xeon).", "optB88-vdW single points on 5 structures in the DFT code, with a search for lower electronic states (109 atoms): 447 s on 16 vCPUs (Intel Xeon).", "HSE06-D3(BJ) single points on 5 structures in the DFT code, with a search for lower electronic states (109 atoms): 556 s on 16 vCPUs (AMD EPYC).", "ωB97M-V single points on 5 structures in the DFT code, with a search for lower electronic states (109 atoms): 2,648 s on 16 vCPUs (AMD EPYC).", "r²SCAN+rVV10 force constants by finite differences in the DFT code, 8 runs (105 to 109 atoms): 76 to 897 s each on 16 vCPUs (AMD EPYC, Intel Xeon).", "r²SCAN+rVV10 force constants by finite differences in the DFT code, 2 runs (2 to 4 atoms): 29 to 186 s each on 8 vCPUs (AMD EPYC, Intel Xeon).", "HSE06-D3(BJ) single point, with a search for lower electronic states (109 atoms): 300 s on 16 vCPUs (Intel Xeon).", "ωB97M-V single point, with a search for lower electronic states (109 atoms): 746 s on 16 vCPUs (Intel Xeon)."]}